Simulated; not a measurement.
{"formula": "(N2H6)(BF4)2", "space_group": "P-1", "property": "effective masses", "method": {"name": "r²SCAN+rVV10 without spin–orbit coupling or phonons, as the bare bands' conductivity masses, averaged over each edge's carriers at 300 K", "program": "The DFT code and BoltzTraP2 26.3.1"}, "notes": ["A carrier's mass is the harmonic mean over directions.", "The distance to the next band is the least at one k-point, among the states within 0.1 eV of the edge.", "Values are capped at 50 mₑ. A heavier mass is only rough, and the interpolation's noise can make it far too light.", "Coordinates of k are in the reciprocal axes of the conventional cell.", "The remaining notes are on the crystal's structure and ground state.", "In a crystal of molecules, the gap in r²SCAN+rVV10 was typically 35 to 45% narrower than by G₀W₀ in our tests."], "caution": "Some of these results are doubtful; see the notes after them.", "values": {"electron_mass_mₑ": 1.7, "electron_masses_by_direction_mₑ": {"at 17° from b": 1.4, "at 9° from a": 1.6, "at 18° from the normal to the ab plane": 2.2}, "electron_density_of_states_mass_mₑ": 2.3, "effective_density_of_conduction_states_at_300_K_per_cm3": 8.7e+19, "conduction_bottom_at": "Γ", "distance_to_the_next_conduction_band_eV": 0.82, "hole_mass_mₑ": 15, "hole_masses_by_direction_mₑ": {"at 7° from [011]": 6.9, "at 25° from [1−11]": 28, "at 7° from [110]": "over 50"}, "hole_density_of_states_mass_mₑ": 20, "effective_density_of_valence_states_at_300_K_per_cm3": 2.2e+21, "valence_top_at": "zone-boundary point k = (0.5, 0.5, −0.5)", "distance_to_the_next_valence_band_eV": 0.01}, "structure": {"cell": {"a": 5.198, "b": 5.115, "c": 6.394, "alpha": 106.16, "beta": 108.02, "gamma": 96.37}, "sites": [["B", "2i", 0.1426, 0.2445, 0.3196], ["N", "2i", 0.4661, 0.6346, 0.0213], ["H", "2i", 0.3317, 0.6422, 0.1119], ["H", "2i", 0.3557, 0.2116, 0.8789], ["H", "2i", 0.3717, 0.6612, 0.8634], ["F", "2i", 0.1275, 0.8991, 0.7234], ["F", "2i", 0.1125, 0.451, 0.2112], ["F", "2i", 0.2808, 0.3672, 0.5578], ["F", "2i", 0.2859, 0.0617, 0.2218]], "relaxed_in": "r²SCAN+rVV10", "starting_structure": "a calculated one from the Materials Project"}, "ground_state": {"method": "r²SCAN+rVV10", "program": "dft", "energy_above_hull_meV_per_atom": 51, "magnetic_order": "none"}, "notes_on_the_results": {"notes": ["Holes, whose edge lies at the zone-boundary point k = (0.5, 0.5, −0.5): 6.90 mₑ at 7° from [011], 27.8 at 25° from [1−11] and 65 at 7° from [110], with a harmonic mean of 15.3. Their density-of-states mass, with all bands and valleys, is 19.9 mₑ. At the edge's own wavevector, the next band lies 0.22 eV lower. Among the states within 0.1 eV of the edge, that vertical distance falls to about 0.01 eV."], "on_the_method": {"known_error": "We have no test on crystals of molecules or on bands as narrow as its holes', whose masses depend strongly on the functional, and whose real carriers often hop as small polarons."}}, "run_times": {"this_property": ["r²SCAN+rVV10 single point with band energies, 5 runs (18 atoms, 80 k-points): from 6 s (bands at 261 k-points) to 13 s (bands at 320 k-points) on 16 vCPUs (AMD EPYC), summing to 47 s.", "BoltzTraP2, band interpolation and Boltzmann transport (18 atoms, 7 bands, 728 irreducible k-points): 21 s on 4 vCPUs (AMD EPYC).", "Together these used 14 vCPU-minutes."]}}